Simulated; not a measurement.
{"formula": "Y2CoIn8", "space_group": "P4/mmm", "property": "pair of antisites", "of": {"defect": "two of Co, In and Y on each other's sites", "charge": 0}, "method": {"name": "r²SCAN supercell, relaxed in a fixed cell", "program": "dft", "known_error": "It wasn't checked against measurement; in our tests larger cells changed it by up to 0.52 eV, and may change it by more where the two atoms aren't neighbours or leave their sites."}, "notes": ["An element's sites are numbered in the order in which the structure lists them."], "caution": "Some of these results are doubtful; see the notes after them.", "values": {"energy_to_exchange_two_nearby_atoms_eV": null}, "structure": {"cell": {"a": 4.566, "c": 12.095}, "sites": [["Y", "2g", 0, 0, 0.3067], ["Co", "1a", 0, 0, 0], ["In", "2e", 0, 0.5, 0.5], ["In", "2h", 0.5, 0.5, 0.3061], ["In", "4i", 0, 0.5, 0.1184]], "relaxed_in": "r²SCAN", "starting_structure": "a calculated one from the Materials Project"}, "ground_state": {"method": "r²SCAN", "program": "dft", "energy_above_hull_meV_per_atom": 0, "magnetic_order": "antiferromagnetic", "kind_of_order_is_decided_in_this_method": false}, "notes_on_the_results": {"notes": ["Those differ slightly, which adds to the error of any difference between the runs, and can by itself fail a check.", "Its energy isn't settled. It changes the moments of atoms over 5.3 Å away by up to 0.5 μB, so the supercell has left the crystal's magnetic state. In a supercell of 66 atoms that repeats every 10.2 Å, the calculation gave 1.76 eV for the exchange of Co–In3 (2.69 Å). The cell's net moment changed by 2.42 μB. A lone swap's energy in this crystal may be very different, so nothing here counts as a value. A learned potential (PET-OMat) gave DFT its first guess.", "The remaining notes are on the crystal's structure and ground state.", "The magnetic order is undecided, since the lowest states are too close to rank with confidence. Only some starts reach its moments, and DFT often gives such a metal moments that the real one lacks, so this one's may not be real."]}, "run_times": {"this_property": ["The learned potential PET-OMat, relaxations of a supercell with an antisite pair (66 atoms, 11 defect positions): 42 s on 16 vCPUs (AMD EPYC).", "r²SCAN relaxation in a fixed cell, with its SCF unconverged, 3 runs (66 atoms, 12 k-points, spin-polarised): from 44 min to 1.8 h (5 steps) on 16 vCPUs (AMD EPYC), summing to 4.1 h.", "r²SCAN relaxation in a fixed cell, 3 runs (66 atoms, 12 k-points, spin-polarised): from 1.9 h (5 steps) to 3.5 h (9 steps) on 32 vCPUs (AMD EPYC), summing to 8.2 h.", "r²SCAN relaxation in a fixed cell (66 atoms, 12 k-points, spin-polarised, 11 steps): 3.0 h on 16 vCPUs (AMD EPYC).", "r²SCAN relaxation in a fixed cell, 8 runs (66 atoms, 12 k-points, spin-polarised): from 2.7 min (4 steps) to 11 min (5 steps) on 16 vCPUs (AMD EPYC), summing to 47 min.", "r²SCAN single point, 9 runs (spin-polarised): from 45 s (22 atoms, 36 k-points) to 5.7 min (66 atoms, 12 k-points) on 16 vCPUs (AMD EPYC), summing to 28 min.", "r²SCAN single point, 2 runs (66 atoms, 100 k-points, spin-polarised): 17 to 18 min each on 32 vCPUs (AMD EPYC).", "Together these used 414 vCPU-hours.", "Its runs, timed or not, include those on the perfect crystal."]}}